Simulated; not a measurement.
{"formula": "Sc2O3", "space_group": "C2/m", "property": "point defect", "of": {"defect": "Zn on Sc's site", "site": ["Sc", "4i", 0.4689, 0, 0.184]}, "method": {"name": "HSE06 supercell at one k-point, with the atoms held where r²SCAN left them after a search in PBEsol, and corrected for its size", "program": "VASP 6.6.1, with our DFT code for the band gap and the permittivities, and pydefect 0.10.1 for the correction", "known_error": "Only two deep acceptors' levels were checked, which were 0.06 and 0.13 eV deeper than measured; it binds localised holes less deeply than our study in r²SCAN, by up to 2 eV in the widest gaps."}, "notes": ["Charges from +1 to −1 were calculated, in a supercell of 75 atoms whose images lie 9.5 Å apart. There, at one mean-value k-point, away from Γ, VASP relaxed twelve defect structures with PBEsol, and then, with r²SCAN, the best at each charge that the defect held. A relaxation stops, often at its first step in the second functional, once it is predicted to gain under 4 meV more in the first or 8 meV in the second, and that gain is counted. One that runs out of steps may have up to 50 meV left. The size correction (after Kumagai and Oba) uses a static permittivity of 22 to 26 by axis. Of three sites it is on the one that is lowest at a charge of −1, by 0.15 and 0.17 eV in PBEsol. Its other charges were started only there, and on another site its levels may differ.", "No charge more negative than −1 was calculated, so any level at which this Zn takes electrons into its own s shell is missing. Each charge's spin was chosen at a k-point that splits degenerate levels, and in PBEsol unless another came close there, so a higher one may be the true one. Only the nearest neighbours are listed, so longer bonds may be left out.", "The remaining notes are on the crystal's structure and ground state.", "The gap in r²SCAN is typically 20 to 30% too narrow, by our tests."], "caution": "Some of these results are doubtful; see the notes after them.", "values": {"host_band_gap_eV": 5.23, "stable_charges": null, "transition_levels": [{"charges": "+1/0", "above_valence_band_eV": null, "below_conduction_band_eV": null}, {"charges": "0/-1", "above_valence_band_eV": null, "below_conduction_band_eV": null}]}, "structure": {"cell": {"a": 13.244, "b": 3.192, "c": 7.995, "beta": 100.61}, "sites": [["Sc", "4i", 0.1358, 0, 0.4867], ["Sc", "4i", 0.1917, 0, 0.1365], ["Sc", "4i", 0.4689, 0, 0.184], ["O", "2a", 0, 0, 0], ["O", "4i", 0.033, 0, 0.6586], ["O", "4i", 0.2907, 0, 0.3785], ["O", "4i", 0.3263, 0, 0.0349], ["O", "4i", 0.3741, 0, 0.7206]], "relaxed_in": "r²SCAN", "starting_structure": "a calculated one from the Open Quantum Materials Database"}, "ground_state": {"method": "r²SCAN", "program": "our DFT code", "energy_above_hull_meV_per_atom": 66, "magnetic_order": "none"}, "notes_on_the_results": {"notes": ["VASP then ran HSE06 on four of the defect's structures and on the perfect cell, with the atoms held. Those are the states that were stable in r²SCAN or might become so, and the hybrid hasn't tested any other charge. The valence-band top is the perfect cell's highest level, moved by r²SCAN's step from its k-point to the true top, and the gap of 5.2 eV is HSE06's by our DFT code.", "As the Fermi level rises through the gap, the defect's charge seems to go from +1 to 0, then −1. (+1/0) isn't settled: at a charge of 0, the study in r²SCAN, with self-interaction taken out, traps its hole, and the hybrid binds it less than that study does, and by under 0.6 eV if at all, on a structure from that study. The charge of +1 may not be stable at all, since the state at a charge of 0 may lie lower. (0/−1) isn't settled: at a charge of 0, the study in r²SCAN, with self-interaction taken out, traps its hole, and the hybrid binds it less than that study does, and by under 0.6 eV if at all, on a structure from that study. Whatever that state's energy, the charges +1 and −1 cross 0.42 eV above the valence-band top and 4.81 eV below the conduction-band bottom, so the acceptor level is at least that deep.", "Counting from the valence-band top, the study from r²SCAN's energies, in the same gap, has (+1/0) unsettled at 0.45 eV; (0/−1) at 1.01 eV. That study's energy at a charge of 0 isn't plain r²SCAN's, whose self-interaction tends to spread a carrier. The trapped hole's energy is taken from its orbital, as calculated in the same structure without that carrier.", "At a charge of −1, it has 6 O at 1.97 to 2.44 Å, where Sc had 6 O at 2.04 to 2.26 Å. At a charge of +1, with two unpaired electrons and 55% of the atoms' spin on three O, it has 6 O at 1.94 to 2.21 Å, where Sc had 6 O at 2.04 to 2.26 Å.", "With self-interaction taken out, the study in r²SCAN traps a hole 1.01 eV from the valence-band top, at a charge of 0. Methods can differ by half an eV or more on such a carrier, even on one structure.", "These further numbers aren't settled. A state at a charge of 0 isn't counted, since a carrier is bound less than in r²SCAN with its self-interaction taken out. If it is counted, then by HSE06's own states, at +1, 0 and −1, (+1/0) lies 0.29 eV above the valence-band top, and (0/−1) lies 0.56 eV above the valence-band top.", "HSE06 often makes so wide a gap too narrow, by a few tenths of an eV or, in the widest, by over 2 eV, so levels may lie further from one edge or both than is given, and one just inside the true gap may be missed.", "The remaining notes are on the crystal's structure and ground state.", "The crystal lies 66 meV per atom above another structure of this formula, a measured one (COD 4501808) in space group Ia-3."]}, "run_times": {"this_property": ["Our DFT code, r²SCAN single point (15 atoms, 60 k-points): 5 s on 4 vCPUs (Intel Xeon 6975P-C).", "Our DFT code, HSE06 single point with band energies (15 atoms, 36 k-points, bands at 4 k-points): 59 s on 16 vCPUs (AMD EPYC).", "Our DFT code, r²SCAN single point with band energies (15 atoms, 144 k-points, bands at 4 k-points): 13 s on 4 vCPUs (Intel Xeon 6975P-C).", "Our DFT code, r²SCAN DFPT Γ-point phonons, permittivity and Born charges with their ground state (15 atoms, 60 k-points, further k-points of its own for the field's response): 23 s on 16 vCPUs (AMD EPYC).", "pydefect, finite-size charge corrections, 22 runs: 2 to 3 s each on 4 vCPUs, summing to 47 s.", "Its runs, timed or not, include those on the perfect crystal, and the semilocal search for the defect's structures."]}}